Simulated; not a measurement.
{"formula": "BaCu2O2", "space_group": "I4_1/amd", "property": "lattice thermal conductivity", "of": {"temperature_K": 300}, "method": {"name": "the phonons' Boltzmann equation with three-phonon, four-phonon and isotope scattering, and wave-like tunnelling between branches, on forces from r²SCAN", "program": "The DFT code, phono3py 4.13 and FourPhonon 1.3, with our own scripts for the force constants", "known_error": "In our test of r²SCAN near 300 K on 7 crystals with such strongly damped phonons, it was typically a factor of 1.4 from the measured value, and mostly too low."}, "notes": ["The conductivity is a mean over directions, for the perfect lattice as it is at 0 K, whether or not that survives to this temperature.", "The force constants were fitted to the forces in 82 randomly displaced supercells, with Born charges found by perturbation theory with r²SCAN.", "The strongest bonds set the cubic forces' share, which says little of a loosely held atom.", "The carriers' medians are weighted by the heat that each mode carries, and that of the free path needn't be the product of the other two. These medians follow whichever modes still carry the heat, so more scattering can raise them.", "Branches are counted from the lowest at each wavevector.", "The phonons' mesh has 810 wavevectors, and a listed mode's share of the heat is that of all its equivalent wavevectors together. The modes nearest Γ also stand for the longer waves that the mesh misses, so their shares, and those of the lowest frequencies, depend on the mesh. The four-phonon rates are sampled at random, so the lifetime and share of a mode that is scattered mostly that way can be far off.", "Tunnelling between branches is in the conductivity, and is left out of the shares of the heat and of the medians. Tunnelling isn't calculated again for any figure in grains, with one isotope or without four-phonon scattering.", "The grains' walls are taken to scatter every phonon.", "Wavevectors q are in the reciprocal axes of the conventional cell.", "The remaining notes are on the crystal's structure and ground state.", "r²SCAN puts Cu's and Ag's filled d levels too high, so such a compound's gap is typically 0.8 to 1.5 eV too narrow, and can close."], "caution": "Some of these results are doubtful; see the notes after them.", "values": {"conductivity_W_per_m_K": 2.9, "conductivity_by_axis_W_per_m_K": {"a": 3.2, "b": 3.2, "c": 2.3}, "isotopically_pure_conductivity_W_per_m_K": 2.9, "conductivity_in_100_nm_grains_W_per_m_K": 2.2, "lattice_thermal_diffusivity_mm2_per_s": 1.3, "isochoric_heat_capacity_MJ_per_m3_K": 2.16, "heat_carriers": {"median_free_path_nm": 11, "median_speed_km_per_s": 1.7, "median_lifetime_ps": 6.0, "percent_of_heat_capacity_that_carries_half_the_heat": 2.0}, "frequency_below_which_heat_is_carried_cm-1": {"50%": 46, "90%": 155}, "percent_of_heat_by_frequency_cm-1": {"0 to 25": 28, "25 to 50": 25, "50 to 75": 20, "75 to 100": 9, "100 to 125": 3, "125 to 150": 3, "150 to 175": 5, "175 to 200": 2, "200 to 225": 2, "over 225": 4}, "percent_of_heat_by_branch": {"1": 29, "2": 16, "3": 14, "4": 7, "5": 5, "6": 5, "7 to 30": 24}, "modes_that_carry_the_most_heat": [{"branch": 1, "at": "q = (1/9, 0, 0)", "equivalent_wavevectors": 4, "frequency_cm-1": 11, "speed_km_per_s": 1.6, "lifetime_ps": 260, "percent_of_heat": 6.0}, {"branch": 2, "at": "q = (1/9, 0, 0)", "equivalent_wavevectors": 4, "frequency_cm-1": 11, "speed_km_per_s": 1.8, "lifetime_ps": 170, "percent_of_heat": 4.7}, {"branch": 1, "at": "q = (1/9, 0, 1/5)", "equivalent_wavevectors": 8, "frequency_cm-1": 16, "speed_km_per_s": 1.6, "lifetime_ps": 96, "percent_of_heat": 3.9}, {"branch": 3, "at": "q = (1/9, 0, 1/5)", "equivalent_wavevectors": 8, "frequency_cm-1": 40, "speed_km_per_s": 4.2, "lifetime_ps": 12, "percent_of_heat": 3.3}, {"branch": 2, "at": "q = (0, 0, 1/5)", "equivalent_wavevectors": 2, "frequency_cm-1": 11, "speed_km_per_s": 1.7, "lifetime_ps": 170, "percent_of_heat": 2.2}, {"branch": 1, "at": "q = (0, 0, 1/5)", "equivalent_wavevectors": 2, "frequency_cm-1": 11, "speed_km_per_s": 1.7, "lifetime_ps": 170, "percent_of_heat": 2.2}, {"branch": 3, "at": "q = (1/9, 1/9, 1/5)", "equivalent_wavevectors": 8, "frequency_cm-1": 46, "speed_km_per_s": 3.8, "lifetime_ps": 11, "percent_of_heat": 2.2}, {"branch": 1, "at": "q = (1/9, 1/9, 0)", "equivalent_wavevectors": 4, "frequency_cm-1": 16, "speed_km_per_s": 1.7, "lifetime_ps": 90, "percent_of_heat": 2.0}], "heat_capacity_weighted_anharmonic_linewidth_percent_of_frequency": 4.1, "cubic_forces_at_classical_thermal_displacements_percent_of_harmonic": 24, "four_phonon_percent_of_heat_carrying_phonons_scattering": 16, "tunnelling_percent_of_conductivity": 11}, "structure": {"origin_choice": 2, "cell": {"a": 5.729, "c": 10.034}, "sites": [["Ba", "4a", 0, 0.75, 0.125], ["Cu", "8d", 0, 0, 0.5], ["O", "8e", 0, 0.25, 0.1372]], "relaxed_in": "r²SCAN", "starting_structure": "a measured one from the Crystallography Open Database"}, "ground_state": {"method": "r²SCAN", "program": "dft", "energy_above_hull_meV_per_atom": 0, "magnetic_order": "none"}, "notes_on_the_results": {"notes": ["The conductivity would be 18% higher without four-phonon scattering, and 1% higher in the relaxation-time approximation.", "Our own correction for the longest sound waves, which phono3py's mesh samples poorly, gives 11% of the conductivity.", "At 300 K its phonons are strongly damped. Heat then also shifts their frequencies, which is left out, and can change the value by a third or more.", "A separate calculation of its harmonic spectrum, by frozen waves, found no imaginary mode at its own wavevectors."]}, "run_times": {"this_property": ["Drawing of randomly displaced supercells: 1 s on 4 vCPUs (AMD EPYC).", "r²SCAN single point, 62 runs: from 17 s (50 atoms, 9 k-points) to 71 s (50 atoms, 16 k-points) on 16 vCPUs, summing to 36 min.", "r²SCAN single point, 24 runs: from 46 s (30 atoms, 12 k-points) to 97 s (30 atoms, 18 k-points) on 4 vCPUs, summing to 28 min.", "r²SCAN DFPT permittivity and Born charges with their ground state (10 atoms, 5×5×5 k-mesh, 6×6×6 k-mesh for the field's response in a reduced basis): 2.4 min on 16 vCPUs (AMD EPYC).", "phono3py and FourPhonon, phonon Boltzmann transport with three-phonon scattering and randomly sampled four-phonon processes, after a fit of force constants to given forces (10 atoms, 810 three-phonon q-points): 1.7 min on 16 vCPUs (AMD EPYC).", "Together these used 12 vCPU-hours."]}}